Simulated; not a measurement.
{"formula": "TiVF6", "space_group": "Fm-3m", "property": "relaxed structure and formation energy", "method": {"name": "r²SCAN+U (U = 1.4 eV on Ti and 1 eV on V)", "program": "dft", "known_error": "On oxides and halides with a U in our tests, it missed measured formation enthalpies by 0.03 eV per atom and volumes by 1% on average. Its competing phases and elements may have used any of our builds. Put on one zero, their energies agreed within 0.13 meV per atom in nine of ten, but about one magnetic run in fifty ended in another state."}, "notes": ["The hull is built from a list of measured and predicted phases of these elements, in the same method. Most of those were relaxed by a learned potential and then loosely by DFT, which in a few left the potential's cell as it was.", "The energies of the metals with a U, and of O₂, F₂ and Cl₂, each have a shift that is fitted to measured formation enthalpies.", "In our tests on fluorides of Cr and Co, the method favoured the metal's higher valence by about 0.2 eV per metal atom, which bears on the energy above the hull.", "The formation energy is relative to Ti's fitted energy, V's fitted energy and F₂'s fitted energy.", "In our tests on five chlorides and bromides, the gap in r²SCAN with a U was up to 1.5 eV too narrow. We have tested no fluoride, whose gap may be several eV too narrow.", "r²SCAN+U can choose the wrong magnetic order, or give one to a crystal that really has none."], "caution": "Some of these results are doubtful; see the notes after them.", "values": {"formation_energy_eV_per_atom": -3.444, "energy_above_hull_meV_per_atom": 0, "band_gap_eV": 0.74, "gap_is_direct": false, "least_direct_gap_eV": 0.81, "density_g_per_cm3": 2.95, "volume_Å3_per_atom": 14.98, "magnetic_order": "ferromagnetic", "kind_of_order_is_decided_in_this_method": false, "net_moment_μB_per_formula_unit": 3.0, "dimensions_of_bonding": 3, "is_polar": false, "nearest_neighbours_Å": {"Ti–F": 1.89, "V–F": 2.03}, "neighbours": {"Ti": "6 F at 1.89 Å [TiF₆ octahedron]", "V": "6 F at 2.03 Å [VF₆ octahedron]", "F": "1 Ti at 1.89 Å and 1 V at 2.03 Å (Ti–F–V 180°)"}, "shortest_distances_of_other_pairs_Å": {"Ti–V": 3.91}, "lowest_mixture_of_other_formulas": [{"formula": "TiF3", "space_group": "C2/c", "share_of_atoms": 0.5, "formation_energy_eV_per_atom": -3.682, "structure_is_from": "the Materials Project"}, {"formula": "VF3", "space_group": "R-3c", "share_of_atoms": 0.5, "formation_energy_eV_per_atom": -3.192}], "energy_above_that_mixture_meV_per_atom": -6}, "structure": {"cell": {"a": 7.827}, "sites": [["Ti", "4a", 0, 0, 0], ["V", "4b", 0.5, 0.5, 0.5], ["F", "24e", 0.2411, 0, 0]], "relaxed_in": "r²SCAN+U (U = 1.4 eV on Ti and 1 eV on V)", "before_relaxation": {"source": "a guess, made by putting other elements into another crystal's structure, and relaxing or resizing it with learned potentials", "space_group": "Fm-3m", "cell": {"a": 7.791}, "sites": [["Ti", "4a", 0, 0, 0], ["V", "4b", 0.5, 0.5, 0.5], ["F", "24e", 0.2433, 0, 0]]}}, "notes_on_the_results": {"notes": ["A learned potential took the relaxation's first steps, and DFT finished it. Its relaxation looked for no distortion of lower symmetry, except any that an order of spins or orbitals brings. A separate calculation of its harmonic phonons, in the same method, gave an imaginary mode. That may mean that the crystal would distort at 0 K, but in a metal or a magnet it can also be only an error of that calculation. These values are for the structure as given.", "Through its 6 F, Ti shares corners with 6 V. Through its 6 F, V shares corners with 6 Ti.", "Another structure of this formula, one from our own calculations in space group R-3, lies 3 meV per atom below the crystal, which counts as a tie, and its volume is about 8% smaller.", "The relaxed crystal is itself among the listed phases, one built by analogy with a form of HfVF₆.", "The magnetic order is undecided, since the lowest states are too close to rank with confidence.", "Occupations of the d shells' natural orbitals, out of 1 for each spin, with U = 1.4 eV on Ti and 1 eV on V: Ti, majority 0.23 × 5 and minority 0.22 × 2, 0.13 × 3; V, majority 0.92 × 3, 0.12 × 2 and minority 0.11 × 2, 0.04 × 3.", "The band gap is indirect, from X to L. Both edges of the gap belong to the majority spin. The least direct gap within one spin lies at L."]}, "run_times": {"relaxation_and_ground_state": ["The learned potential PET-OMat, first guess at the structure, which DFT may not use (8 atoms): 8 s on 4 vCPUs (AMD EPYC).", "r²SCAN+U single point, 9 runs (spin-polarised): from 4 s (8 atoms, 4×4×4 k-mesh) to 9 s (8 atoms, 432 k-points) on 4 vCPUs (AMD EPYC), summing to 61 s.", "r²SCAN+U single point, 2 runs (spin-polarised): 7 s (16 atoms, 216 k-points) and 8 s (32 atoms, 64 k-points, light settings) on 16 vCPUs (AMD EPYC).", "r²SCAN+U relaxation (8 atoms, 6×6×6 k-mesh, spin-polarised, 5 steps): 11 s on 4 vCPUs (AMD EPYC).", "r²SCAN+U relaxation (16 atoms, 72 k-points, spin-polarised, 4 steps): 6 s on 16 vCPUs (AMD EPYC).", "r²SCAN+U single point (8 atoms, 5×5×5 k-mesh, light settings): 4 s on 4 vCPUs (AMD EPYC).", "r²SCAN+U single point with band energies, 2 runs (8 atoms, 432 k-points, spin-polarised): 6 s (bands at 12 k-points) and 11 s (bands at 46 k-points) on 4 vCPUs (AMD EPYC).", "Together these used 12 vCPU-minutes."]}}